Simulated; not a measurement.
{"material": "amorphous SiO₂/largely crystalline HfO₂ with an oxide layer of 50% Lu and 50% Sr", "family": "dipole layers between amorphous silica and largely crystalline hafnia", "design": {"dopant": "Sr", "codopant": "Lu", "share": 50}, "added_cations_1e14_per_cm2": {"Lu": 3.63, "Sr": 3.63}, "method": "Learned potentials made this structure. NEP89 quenched the two films, and PET-MAD relaxed them, and then, with every mass set to 25 u, melted the middle of the stack at 5000 K, held it at 3200 K for 4.5 ps, cooled it to 1400 K in 9 ps and then to 100 K, and relaxed it. r²SCAN at 500 eV (PAW, Γ point, dipole correction) then relaxed it for up to 12 steps, towards 0.12 eV/Å. Atoms tagged 0 stayed where the potentials put them, and those tagged 2 moved as one body. The undoped stacks' and crystalline oxides' values were calculated beforehand in the DFT code, with the same PAW files. A threshold shift is the vacuum step of a blank, which is the same stack with a layer of HfO₂, less this stack's.", "check_against_measurements": "This method missed its check: for six elements, differences between mean shifts were 0.32 V off, where 0.25 was allowed and predicting no change gives 0.44. That supports a large change's direction, and not its size. The other quantities are unchecked. No measured shift was compared for Lu. Measured with Sr alone, in other stacks: the most negative of five caps of unknown dose (Kirsch et al., Applied Physics Letters, 2008), whose shifts were 0.25 to 0.6 V in size (Sivasubramani et al., VLSI Symposium 2007).", "limits": "There is no silicon channel, gate metal or fixed charge, and the layer was put at the interface by hand. The potentials have no explicit long-range electrostatics. PET-MAD's energies favour large dipoles more than r²SCAN's do, so it probably exaggerates differences between layers. The slab's free faces can set its gap. The melt's height is fixed by an assumed volume for each oxide, which the added thickness mostly repeats.", "note": "This is one small glass. Its step scatters from glass to glass by 0.6 to 1.2 V, depending on the layer, so only the mean of many is a prediction. A state's shares are as the DFT code divides it among the atoms, and another division would give other shares.", "zero_of_the_shifts": "The blank only adds HfO₂ to HfO₂, which should shift nothing, yet its vacuum step lies 0.26 ± 0.05 V from that of the stack with no layer, for an unknown cause. So the zero of these shifts is unsure by about that much, and those from the blank were mostly more negative than the measured ones.", "threshold_shift_of_all_cells_V": {"mean": -0.801, "standard_error": 0.08, "cells": 128, "mean_from_the_stack_with_no_layer": -0.537}, "r2SCAN": {"vacuum_step_hafnia_less_silica_eV": 1.096, "slab_gap_eV": 2.092, "highest_filled_state_shares": {"O": 0.95, "Si": 0.0, "Hf": 0.04, "Sr": 0.0, "Lu": 0.0}, "lowest_empty_state_shares": {"O": 0.55, "Si": 0.44, "Hf": 0.0, "Sr": 0.01, "Lu": 0.0}, "threshold_shift_V": -2.957, "largest_force_left_eV_per_angstrom": 0.104, "dopants": {"Lu": {"effective_coordination_number": 5.35, "oxygen_bond_angstrom": 2.218, "share_of_its_oxygens_on_Si": 0.57, "share_of_its_oxygens_on_Hf": 0.48}, "Sr": {"effective_coordination_number": 5.52, "oxygen_bond_angstrom": 2.511, "share_of_its_oxygens_on_Si": 0.64, "share_of_its_oxygens_on_Hf": 0.52}}, "Si_O_Si_bridges": 39, "oxygens_on_one_Si": 17, "O_O_bonds": 0}, "structure_from_the_learned_potentials": {"cell_angstrom": [10.5, 10.5, 29.0], "elements": "O O O O Si O Si O O O O O Si O O Si Si Si O Si Si O O O Si O Si O O Si O O O Si O O O O O Si Si O O Si O O O O O Si Si O O O O O O Si Si O Si O O O Si Si O O Si O O Si O Hf Hf O O O O O O O O O O O O Hf O O Hf Hf O O O Hf Hf O O Hf O Hf Hf O Hf Hf Hf Hf O O Hf O Hf O O O O O O O O O O Hf O O O O Hf Hf Hf Hf O O O O Hf O Hf O O Hf O O O O Sr Lu O Lu O Lu O Sr O O Sr O Lu O O Sr", "tags": "010011110010000101000110111100010010000011101100100010111111000110101101212112222211122112221222111211121121112222121111211121222112122222212111111111111111111111", "positions_angstrom": [[7.958, 3.794, 7.784], [6.3, 8.877, 10.182], [5.118, 6.359, 5.484], [9.864, 5.05, 6.233], [2.987, 9.479, 9.772], [2.193, 3.464, 10.21], [4.613, 3.968, 14.345], [6.474, 6.536, 12.526], [9.252, 0.925, 7.935], [0.346, 1.408, 5.802], [0.41, 2.213, 14.944], [6.62, 9.999, 7.798], [1.799, 3.466, 8.746], [5.679, 4.941, 7.572], [5.818, 0.955, 5.625], [1.559, 7.699, 11.454], [1.825, 1.175, 6.48], [6.396, 9.686, 11.618], [1.164, 7.209, 6.691], [4.845, 2.131, 6.175], [5.746, 4.946, 5.94], [6.483, 3.176, 9.827], [9.993, 2.484, 17.877], [1.703, 10.051, 6.485], [0.845, 10.469, 11.465], [10.281, 4.36, 13.483], [7.84, 7.368, 12.239], [7.727, 2.96, 12.104], [5.318, 7.782, 7.813], [0.31, 5.913, 7.265], [3.46, 8.271, 6.139], [0.592, 0.952, 12.72], [8.858, 8.914, 8.964], [5.643, 9.071, 8.747], [3.026, 8.22, 10.807], [2.117, 8.838, 8.564], [7.311, 4.863, 5.475], [4.976, 3.59, 5.423], [1.847, 2.175, 7.768], [2.095, 8.552, 6.965], [9.52, 7.489, 9.611], [0.524, 7.278, 10.269], [8.029, 0.966, 10.104], [9.296, 1.217, 6.306], [4.821, 9.375, 17.97], [6.23, 3.982, 14.557], [4.357, 10.012, 9.065], [9.771, 6.56, 8.29], [8.486, 6.959, 10.736], [6.4, 3.652, 8.256], [5.002, 7.804, 6.213], [8.697, 2.614, 5.729], [2.138, 6.629, 12.473], [8.28, 0.032, 5.756], [8.831, 0.641, 14.413], [0.554, 10.058, 15.097], [10.072, 4.108, 19.907], [9.067, 0.049, 9.278], [4.165, 1.786, 16.169], [6.145, 0.848, 11.566], [6.719, 10.214, 6.16], [3.318, 1.574, 5.902], [5.481, 2.404, 7.685], [10.407, 0.173, 10.18], [10.428, 0.819, 14.279], [8.514, 4.124, 6.287], [2.345, 0.167, 10.731], [6.064, 8.851, 5.536], [7.129, 2.081, 10.916], [7.772, 9.038, 12.215], [1.253, 4.799, 7.997], [10.363, 3.774, 14.997], [6.223, 2.37, 21.753], [8.767, 9.364, 19.422], [7.688, 2.368, 23.146], [3.894, 7.776, 15.482], [2.339, 7.644, 19.664], [0.97, 5.871, 21.756], [0.97, 9.375, 21.753], [0.973, 2.374, 21.763], [8.946, 9.384, 21.555], [3.734, 7.624, 23.512], [2.996, 0.764, 15.773], [5.459, 1.272, 15.315], [2.114, 9.358, 17.758], [6.54, 4.116, 23.575], [3.697, 9.385, 21.556], [0.853, 7.62, 18.275], [7.548, 7.672, 19.761], [3.732, 4.122, 23.522], [5.11, 7.619, 22.046], [7.692, 5.868, 23.144], [4.001, 3.141, 13.134], [1.295, 7.623, 23.565], [8.948, 2.372, 21.564], [5.104, 0.621, 22.045], [6.15, 0.478, 18.309], [5.212, 9.233, 12.567], [7.618, 4.089, 19.358], [10.354, 0.624, 22.048], [4.885, 0.638, 19.933], [8.608, 5.87, 19.379], [3.417, 9.418, 19.437], [6.545, 7.619, 23.571], [3.491, 5.812, 19.481], [2.96, 6.14, 16.131], [7.693, 9.372, 23.142], [3.386, 2.43, 19.457], [7.324, 9.328, 17.791], [10.023, 9.18, 17.804], [2.442, 5.871, 23.142], [6.22, 9.37, 21.756], [2.441, 2.372, 23.15], [8.98, 4.123, 23.519], [4.5, 6.179, 17.603], [1.288, 0.621, 23.574], [7.318, 1.936, 17.434], [2.236, 4.154, 19.758], [2.356, 0.638, 19.646], [2.076, 5.812, 17.94], [8.979, 0.62, 23.52], [10.102, 7.694, 19.925], [4.757, 4.124, 19.755], [6.116, 7.686, 18.295], [6.537, 0.621, 23.571], [1.365, 7.486, 16.072], [3.73, 0.624, 23.518], [1.292, 4.125, 23.577], [10.357, 7.624, 22.043], [8.691, 2.402, 19.39], [2.432, 9.279, 15.577], [10.356, 4.12, 22.051], [7.331, 6.236, 17.69], [8.947, 5.874, 21.559], [8.984, 7.625, 23.512], [3.7, 5.869, 21.559], [2.441, 9.376, 23.14], [3.697, 2.376, 21.564], [5.104, 4.117, 22.05], [10.066, 5.96, 18.001], [6.221, 5.867, 21.76], [0.789, 4.11, 18.209], [4.867, 7.528, 19.906], [7.581, 0.621, 19.691], [3.982, 3.398, 15.798], [2.066, 2.526, 17.887], [9.383, 8.264, 15.466], [8.022, 4.705, 13.372], [10.087, 0.58, 19.844], [0.856, 0.71, 18.098], [8.738, 3.771, 15.316], [7.482, 2.0, 15.316], [2.854, 9.236, 13.674], [6.094, 4.205, 17.533], [3.866, 5.446, 14.353], [0.737, 8.976, 12.054], [4.004, 0.749, 13.09], [4.601, 1.88, 17.745], [4.128, 7.554, 13.266], [8.808, 6.863, 13.442], [0.907, 4.523, 15.991], [1.929, 4.256, 12.488]]}, "structure_after_r2SCAN": {"cell_angstrom": [10.5, 10.5, 29.0], "elements": "O O O O Si O Si O O O O O Si O O Si Si Si O Si Si O O O Si O Si O O Si O O O Si O O O O O Si Si O O Si O O O O O Si Si O O O O O O Si Si O Si O O O Si Si O O Si O O Si O Hf Hf O O O O O O O O O O O O Hf O O Hf Hf O O O Hf Hf O O Hf O Hf Hf O Hf Hf Hf Hf O O Hf O Hf O O O O O O O O O O Hf O O O O Hf Hf Hf Hf O O O O Hf O Hf O O Hf O O O O Sr Lu O Lu O Lu O Sr O O Sr O Lu O O Sr", "tags": "010011110010000101000110111100010010000011101100100010111111000110101101212112222211122112221222111211121121112222121111211121222112122222212111111111111111111111", "positions_angstrom": [[7.958, 3.794, 7.784], [6.3, 8.881, 10.172], [5.118, 6.359, 5.484], [9.864, 5.05, 6.233], [2.996, 9.465, 9.766], [2.207, 3.448, 10.201], [4.718, 3.962, 14.095], [6.362, 6.691, 12.38], [9.252, 0.925, 7.935], [0.346, 1.408, 5.802], [0.482, 2.282, 14.758], [6.62, 9.999, 7.798], [1.799, 3.466, 8.746], [5.679, 4.941, 7.572], [5.818, 0.955, 5.625], [1.542, 7.705, 11.447], [1.825, 1.175, 6.48], [6.418, 9.731, 11.591], [1.164, 7.209, 6.691], [4.845, 2.131, 6.175], [5.746, 4.946, 5.94], [6.478, 3.197, 9.817], [9.992, 2.478, 17.562], [1.703, 10.051, 6.485], [0.863, 10.474, 11.4], [10.295, 4.359, 13.217], [7.786, 7.423, 12.159], [7.777, 2.946, 12.059], [5.318, 7.782, 7.813], [0.31, 5.913, 7.265], [3.46, 8.271, 6.139], [0.642, 0.996, 12.61], [8.858, 8.914, 8.964], [5.643, 9.071, 8.747], [3.026, 8.194, 10.777], [2.117, 8.838, 8.564], [7.311, 4.863, 5.475], [4.976, 3.59, 5.423], [1.847, 2.175, 7.768], [2.095, 8.552, 6.965], [9.524, 7.492, 9.606], [0.528, 7.277, 10.237], [8.038, 0.983, 10.067], [9.296, 1.217, 6.306], [4.808, 9.35, 17.643], [6.319, 4.013, 14.398], [4.357, 10.012, 9.065], [9.771, 6.56, 8.29], [8.464, 6.949, 10.694], [6.4, 3.652, 8.256], [5.002, 7.804, 6.213], [8.697, 2.614, 5.729], [2.101, 6.612, 12.434], [8.28, 0.032, 5.756], [8.889, 0.672, 14.249], [0.592, 10.131, 14.995], [10.053, 4.074, 19.597], [9.073, 0.046, 9.274], [4.218, 1.765, 15.893], [6.139, 0.876, 11.486], [6.719, 10.214, 6.16], [3.318, 1.574, 5.902], [5.481, 2.404, 7.685], [10.439, 0.192, 10.112], [10.485, 0.87, 14.158], [8.514, 4.124, 6.287], [2.36, 0.163, 10.682], [6.064, 8.851, 5.536], [7.136, 2.089, 10.888], [7.82, 9.096, 12.136], [1.253, 4.799, 7.997], [10.447, 3.836, 14.752], [6.189, 2.338, 21.437], [8.737, 9.341, 19.126], [7.654, 2.335, 22.83], [3.878, 7.719, 15.231], [2.314, 7.624, 19.368], [0.936, 5.838, 21.44], [0.936, 9.342, 21.437], [0.938, 2.341, 21.447], [8.912, 9.351, 21.239], [3.7, 7.592, 23.196], [3.088, 0.725, 15.447], [5.545, 1.278, 15.066], [2.11, 9.335, 17.471], [6.506, 4.083, 23.259], [3.663, 9.352, 21.24], [0.836, 7.589, 17.987], [7.507, 7.657, 19.432], [3.698, 4.09, 23.207], [5.076, 7.586, 21.73], [7.658, 5.835, 22.829], [4.205, 3.145, 12.83], [1.261, 7.59, 23.249], [8.914, 2.339, 21.248], [5.07, 0.588, 21.729], [6.143, 0.442, 18.005], [5.259, 9.298, 12.56], [7.612, 4.074, 19.063], [10.32, 0.591, 21.732], [4.864, 0.587, 19.609], [8.593, 5.854, 19.063], [3.407, 9.399, 19.136], [6.511, 7.586, 23.255], [3.476, 5.792, 19.182], [2.878, 6.071, 15.848], [7.658, 9.339, 22.826], [3.364, 2.402, 19.158], [7.328, 9.299, 17.431], [10.018, 9.168, 17.527], [2.408, 5.838, 22.826], [6.185, 9.337, 21.44], [2.407, 2.339, 22.834], [8.946, 4.09, 23.203], [4.466, 6.127, 17.298], [1.254, 0.588, 23.258], [7.337, 1.945, 17.198], [2.208, 4.121, 19.477], [2.335, 0.617, 19.337], [2.049, 5.79, 17.67], [8.945, 0.587, 23.204], [10.059, 7.644, 19.603], [4.73, 4.095, 19.442], [6.09, 7.655, 17.97], [6.503, 0.588, 23.255], [1.343, 7.479, 15.797], [3.696, 0.591, 23.203], [1.258, 4.092, 23.261], [10.323, 7.591, 21.727], [8.668, 2.37, 19.074], [2.461, 9.226, 15.351], [10.322, 4.087, 21.735], [7.316, 6.217, 17.366], [8.913, 5.841, 21.243], [8.95, 7.592, 23.196], [3.666, 5.836, 21.243], [2.407, 9.342, 22.824], [3.663, 2.343, 21.248], [5.07, 4.084, 21.734], [10.06, 5.909, 17.681], [6.187, 5.834, 21.444], [0.79, 4.087, 17.962], [4.842, 7.498, 19.579], [7.546, 0.571, 19.392], [4.013, 3.358, 15.488], [2.077, 2.518, 17.565], [9.222, 8.471, 15.316], [8.111, 4.746, 13.256], [10.05, 0.564, 19.522], [0.841, 0.686, 17.794], [8.847, 3.849, 15.148], [7.542, 2.068, 15.106], [2.821, 9.205, 13.428], [6.056, 4.193, 17.298], [3.934, 5.409, 14.082], [0.677, 8.985, 11.972], [3.957, 0.758, 12.941], [4.619, 1.867, 17.463], [4.184, 7.526, 13.089], [8.721, 6.892, 13.364], [1.095, 4.608, 15.6], [2.047, 4.252, 12.457]]}, "run_times": ["melt and quench of 2 cells with the learned potential PET-MAD, 64 runs (162 atoms): 1,963 to 6,374 s each on 4 vCPUs (AMD EPYC, Intel Xeon).", "r²SCAN relaxation, 128 runs (162 atoms): 132 to 959 s each on 16 vCPUs (AMD EPYC, Intel Xeon).", "HSE06 single point, 4 runs (162 atoms): 443 to 1,154 s each on 16 vCPUs (AMD EPYC, Intel Xeon)."]}